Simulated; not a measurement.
{"formula": "Ba3Bi2WO9", "space_group": "P-3c1", "property": "effective masses", "method": {"name": "r²SCAN without spin–orbit coupling or phonons, as the bare bands' conductivity masses, averaged over each edge's carriers at 300 K", "program": "The DFT code and BoltzTraP2 26.3.1", "known_error": "Without spin–orbit coupling, masses in compounds of Tl, Pb, Bi, Po or At can be far off, and in our tests on two lead chalcogenides were about four times the measured ones or more."}, "notes": ["A carrier's mass is the harmonic mean over directions.", "The distance to the next band is the least at one k-point, among the states within 0.1 eV of the edge.", "Spin–orbit coupling on its heavy atoms can change the masses markedly.", "The remaining notes are on the crystal's structure and ground state.", "With spin–orbit coupling a gap in r²SCAN is usually too narrow, so it needn't be nearer the real one than the gap without."], "values": {"electron_mass_mₑ": 1.8, "electron_masses_by_direction_mₑ": {"in the ab plane": 1.6, "along c": 2.6}, "electron_density_of_states_mass_mₑ": 2.4, "effective_density_of_conduction_states_at_300_K_per_cm3": 9.3e+19, "conduction_bottom_at": "Γ", "distance_to_the_next_conduction_band_eV": 0.0, "hole_mass_mₑ": 0.43, "hole_masses_by_direction_mₑ": {"in the ab plane": 0.32, "along c": 1.4}, "hole_density_of_states_mass_mₑ": 0.47, "effective_density_of_valence_states_at_300_K_per_cm3": 8.1e+18, "valence_top_at": "Γ", "distance_to_the_next_valence_band_eV": 0.08}, "structure": {"cell": {"a": 6.215, "c": 14.686}, "sites": [["Ba", "2a", 0, 0, 0.25], ["Ba", "4d", "1/3", "2/3", 0.0828], ["Bi", "4d", "1/3", "2/3", 0.3339], ["W", "2b", 0, 0, 0], ["O", "6f", 0.4427, 0, 0.25], ["O", "12g", 0.0646, 0.28, 0.9244]], "relaxed_in": "r²SCAN", "starting_structure": "a calculated one from the Open Quantum Materials Database"}, "ground_state": {"method": "r²SCAN", "program": "dft", "energy_above_hull_meV_per_atom": 33, "magnetic_order": "none"}, "notes_on_the_results": {"notes": ["The remaining notes are on the crystal's structure and ground state.", "Without spin–orbit coupling, a wide gap in r²SCAN of an oxide of Bi is typically within about 10% of the measured edge of absorption."]}, "run_times": {"this_property": ["r²SCAN single point with band energies, 6 runs (30 atoms, 36 k-points): from 12 s (bands at 19 k-points) to 93 s (bands at 320 k-points) on 16 vCPUs (AMD EPYC), summing to 4.5 min.", "BoltzTraP2, band interpolation and Boltzmann transport (30 atoms, 8 bands, 516 irreducible k-points): 14 s on 4 vCPUs (AMD EPYC).", "Together these used 74 vCPU-minutes."]}}